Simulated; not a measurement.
{"formula": "Y5Sc4Pd4", "space_group": "I4/m", "property": "relaxed structure and formation energy", "method": {"name": "r²SCAN", "program": "dft", "known_error": "On alloys and other crystals with few anions or none in our tests, it missed measured formation enthalpies by 0.05 eV per atom and volumes by 1.5% on average. Its competing phases and elements may have used any of our builds. Put on one zero, their energies agreed within 0.13 meV per atom in nine of ten, but about one magnetic run in fifty ended in another state."}, "notes": ["A learned potential took the relaxation's first steps, and DFT finished it. No distortion of lower symmetry was looked for, except any that an order of spins or orbitals brings, so the crystal may be unstable against one.", "The hull is built from a list of measured and predicted phases of these elements, in the same method. Most of those were relaxed by a learned potential and then loosely by DFT, which in a few left the potential's cell as it was.", "In our tests the cohesive energies of 22 transition metals missed by 0.4 eV per atom on average, and a compound carries its elements' errors in proportion.", "The states at the Fermi level are averaged over about 0.1 eV.", "A label such as Y1 counts that element's sites, in the structure's order.", "The formation energy is relative to hcp Y (ferromagnetic in r²SCAN, unlike the real metal; the moments lower that metal by about 40 meV per Y atom), hcp Sc (ferromagnetic in r²SCAN, unlike the real metal; the moments lower that metal by about 40 meV per Sc atom) and fcc Pd (ferromagnetic in r²SCAN, unlike the real metal; the moments lower that metal by about 10 meV per Pd atom).", "Our list of phases has no other structure of this formula, so none was compared."], "caution": "Some of these results are doubtful; see the notes after them.", "structure": {"cell": {"a": 13.014, "c": 3.708}, "sites": [["Y", "2a", 0, 0, 0], ["Y", "8h", 0.3021, 0.3671, 0], ["Sc", "8h", 0.1227, 0.5742, 0], ["Pd", "8h", 0.0446, 0.2335, 0]], "relaxed_in": "r²SCAN", "before_relaxation": {"source": "a calculated one from the Alexandria database", "space_group": "I4/m", "cell": {"a": 12.899, "c": 3.772}, "sites": [["Y", "2a", 0, 0, 0], ["Y", "8h", 0.3019, 0.3683, 0], ["Sc", "8h", 0.1193, 0.5765, 0], ["Pd", "8h", 0.0485, 0.2358, 0]]}}, "values": {"formation_energy_eV_per_atom": -0.548, "energy_above_hull_meV_per_atom": 57, "cohesive_energy_eV_per_atom": 4.63, "band_gap_eV": 0.0, "states_at_fermi_level_per_eV_per_atom": 1.02, "unenhanced_sommerfeld_coefficient_mJ_per_K2_per_mol_of_atoms": 2.41, "density_g_per_cm3": 5.55, "volume_Å3_per_atom": 24.16, "magnetic_order": "antiferromagnetic", "kind_of_order_is_decided_in_this_method": true, "net_moment_μB_per_formula_unit": 0.0, "dimensions_of_bonding": 3, "is_polar": false, "nearest_neighbours_Å": {"Sc–Pd": 2.66, "Y–Pd": 3.0}, "neighbours": {"Y1": "4 Pd at 3.09 Å and 10 Y (8 at 3.61 and 2 at 3.71 Å)", "Y2": "5 Pd (2 at 3.00, 2 at 3.02 and 1 at 3.78 Å), 4 Sc (2 at 3.50 and 2 at 3.57 Å) and 6 Y (2 at 3.61, 2 at 3.71 and 2 at 3.82 Å)", "Sc": "3 Pd (2 at 2.66 and 1 at 3.32 Å, the nearest two 88° apart), 4 Sc at 3.23 Å and 4 Y (2 at 3.50 and 2 at 3.57 Å)", "Pd": "3 Sc (2 at 2.66 and 1 at 3.32 Å, the nearest two 88° apart), 6 Y (5 at 3.00 to 3.09 and 1 at 3.78 Å) and 2 Pd at 3.71 Å"}, "lowest_mixture_of_other_formulas": [{"formula": "YScPd", "space_group": "Pnma", "share_of_atoms": 0.923, "formation_energy_eV_per_atom": -0.655, "structure_is_by_analogy": true}, {"formula": "Y", "share_of_atoms": 0.077}], "energy_above_that_mixture_meV_per_atom": 57}, "notes_on_the_results": {"notes": ["DFT often gives a metal weak moments that the real one lacks, so this one's may not be real.", "In its magnetic order, a distortion shifts atoms by up to 0.04 Å, which is averaged out in the structure that is given."]}, "run_times": {"relaxation_and_ground_state": ["The learned potential PET-MAD, first guess at the structure, which DFT may not use (13 atoms): 15 s on 4 vCPUs (Intel Xeon).", "r²SCAN single point, 2 runs (13 atoms): 12 s (135 k-points, light settings) and 28 s (48 k-points, spin-polarised) on 4 vCPUs (AMD EPYC).", "r²SCAN single point, 12 runs (spin-polarised): from 14 s (13 atoms, 135 k-points, light settings) to 10 min (26 atoms, 96 k-points, light settings) on 16 vCPUs, summing to 22 min.", "r²SCAN relaxation, 7 runs (13 atoms, spin-polarised): from 29 s (135 k-points, 5 steps) to 4.2 min (135 k-points, 8 steps) on 16 vCPUs, summing to 13 min.", "r²SCAN single point with band energies (13 atoms, 320 k-points, bands at 203 k-points, spin-polarised): 3.7 min on 16 vCPUs (Intel Xeon).", "Together these used 11 vCPU-hours."]}}